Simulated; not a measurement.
{"formula": "BaSr2IrO6", "space_group": "P2_1/c", "property": "relaxed structure and formation energy", "method": {"name": "r²SCAN", "program": "dft", "known_error": "On oxides and halides in our tests, it missed measured formation enthalpies by 0.07 eV per atom and volumes by 1% on average. Its competing phases and elements may have used any of our builds. Put on one zero, their energies agreed within 0.13 meV per atom in nine of ten, but about one magnetic run in fifty ended in another state."}, "notes": ["A learned potential took the relaxation's first steps, and DFT finished it. No distortion of lower symmetry was looked for, except any that an order of spins or orbitals brings, so the crystal may be unstable against one.", "The values with spin–orbit coupling rest on a further run, with no atom moved and the spins started along c. All the others leave it out.", "The hull is built from a list of measured and predicted phases of these elements, in the same method. Most of those were relaxed by a learned potential and then loosely by DFT, which in a few left the potential's cell as it was.", "In our tests the cohesive energies of 22 transition metals missed by 0.4 eV per atom on average, and a compound carries its elements' errors in proportion.", "A label such as O1 counts that element's sites, in the structure's order.", "The formation energy is relative to bcc Ba, fcc Sr (ferromagnetic in r²SCAN, unlike the real metal; the moments lower that metal by about 8 meV per Sr atom), fcc Ir and O₂ molecules.", "Our list of phases has no other structure of this formula, so none was compared.", "Its gap is called direct or indirect in the zone of the magnetic cell, which is twice as large as the crystal's primitive cell and folds its bands.", "With spin–orbit coupling a gap in r²SCAN is usually too narrow, so it needn't be nearer the real one than the gap without.", "The magnetic orders were compared without spin–orbit coupling, which is strong on Ir, and can change which is lowest.", "r²SCAN can choose the wrong magnetic order, or give one to a crystal that really has none."], "caution": "Some of these results are doubtful; see the notes after them.", "structure": {"cell": {"a": 5.839, "b": 6.31, "c": 10.243, "beta": 123.99}, "sites": [["Ba", "2a", 0, 0, 0], ["Sr", "4e", 0.2205, 0.0475, 0.7345], ["Ir", "2d", 0.5, 0, 0.5], ["O", "4e", 0.1901, 0.1605, 0.4661], ["O", "4e", 0.2609, 0.7487, 0.9114], ["O", "4e", 0.4075, 0.0814, 0.2931]], "relaxed_in": "r²SCAN", "before_relaxation": {"source": "a calculated one from the Alexandria database", "space_group": "P2_1/c", "cell": {"a": 5.898, "b": 6.387, "c": 10.39, "beta": 123.9}, "sites": [["Ba", "2a", 0, 0, 0], ["Sr", "4e", 0.2196, 0.0438, 0.731], ["Ir", "2d", 0.5, 0, 0.5], ["O", "4e", 0.1898, 0.1588, 0.4688], ["O", "4e", 0.2586, 0.7482, 0.9088], ["O", "4e", 0.4069, 0.0863, 0.2936]]}}, "values": {"formation_energy_eV_per_atom": -2.22, "energy_above_hull_meV_per_atom": 89, "cohesive_energy_eV_per_atom": 5.2, "band_gap_eV": 1.04, "gap_is_direct": true, "least_direct_gap_eV": 1.04, "density_g_per_cm3": 6.38, "volume_Å3_per_atom": 15.64, "magnetic_order": "antiferromagnetic", "kind_of_order_is_decided_in_this_method": true, "net_moment_μB_per_formula_unit": 0.0, "formation_energy_with_spin_orbit_eV_per_atom": -2.228, "band_gap_with_spin_orbit_eV": 0.85, "dimensions_of_bonding": 3, "is_polar": false, "nearest_neighbours_Å": {"Ir–O": 1.93, "Sr–O": 2.48, "Ba–O": 2.52}, "neighbours": {"Ba": "6 O (2 at 2.52, 2 at 2.64 and 2 at 2.68 Å) [BaO₆ octahedron, angles 79 to 101°]", "Sr": "7 O (6 at 2.48 to 2.75 and 1 at 3.09 Å) [1 more O at 3.42 Å]", "Ir": "6 O (2 at 1.93, 2 at 1.94 and 2 at 1.95 Å) [IrO₆ octahedron]", "O1": "1 Ir at 1.93 Å, 3 Sr (1 at 2.49, 1 at 2.75 and 1 at 3.09 Å) and 1 Ba at 2.52 Å", "O2": "1 Ir at 1.95 Å, 2 Sr at 2.53 and 2.65 Å and 1 Ba at 2.68 Å", "O3": "1 Ir at 1.94 Å, 2 Sr at 2.48 and 2.51 Å and 1 Ba at 2.64 Å"}, "shortest_distances_of_other_pairs_Å": {"Ba–Sr": 3.48, "Sr–Ir": 3.5}, "lowest_mixture_of_other_formulas": [{"formula": "Sr3IrO6", "space_group": "P1", "share_of_atoms": 0.5, "formation_energy_eV_per_atom": -2.306, "structure_is_by_analogy": true}, {"formula": "Ba2SrIrO6", "space_group": "C2/m", "share_of_atoms": 0.5, "formation_energy_eV_per_atom": -2.312, "structure_is_from": "our own calculations"}], "energy_above_that_mixture_meV_per_atom": 89}, "notes_on_the_results": {"notes": ["Through its 6 O, Ba shares faces with 2 Sr, edges with 2 Sr, and corners with 4 Sr and 6 Ir. Through its 7 O, Sr shares a face with 1 Ba, edges with 1 Ba, 3 Sr and 3 Ir, and corners with 2 Ba, 4 Sr and 1 Ir. Through its 6 O, Ir shares edges with 6 Sr, and corners with 6 Ba and 2 Sr.", "Its band edges weren't searched for again with spin–orbit coupling, so its gap with that may be too wide.", "Without a U, the gap in r²SCAN of a compound with moments on an open d shell can be several times too narrow."]}, "run_times": {"relaxation_and_ground_state": ["The learned potential PET-MAD, first guess at the structure, which DFT may not use (20 atoms): 11 s on 4 vCPUs (AMD EPYC).", "r²SCAN single point, 2 runs (20 atoms): 14 s (60 k-points, light settings) and 21 s (36 k-points, spin-polarised) on 4 vCPUs (AMD EPYC).", "r²SCAN single point, 14 runs (spin-polarised): from 10 s (20 atoms, 60 k-points, light settings) to 34 s (20 atoms, 192 k-points) on 16 vCPUs (AMD EPYC), summing to 4.4 min.", "r²SCAN relaxation (20 atoms, 60 k-points, spin-polarised, 5 steps): 18 s on 16 vCPUs (AMD EPYC).", "r²SCAN single point with band energies, 3 runs (40 atoms, spin-polarised): from 15 s (12 k-points, bands at 10 k-points) to 78 s (72 k-points, bands at 55 k-points) on 16 vCPUs (AMD EPYC), summing to 2.2 min.", "r²SCAN+SOC single point with band energies (40 atoms, 12 k-points, bands at 10 k-points): 46 s on 16 vCPUs (AMD EPYC).", "Together these used 2.1 vCPU-hours."]}}